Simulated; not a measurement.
{"material": "amorphous SiO₂/largely crystalline HfO₂ with an oxide layer of 75% Al and 25% V", "family": "dipole layers between amorphous silica and largely crystalline hafnia", "design": {"dopant": "V", "codopant": "Al", "share": 75}, "added_cations_1e14_per_cm2": {"Al": 5.44, "V": 1.81}, "method": "Learned potentials made this structure. NEP89 quenched the two films, and PET-MAD relaxed them, and then, with every mass set to 25 u, melted the middle of the stack at 5000 K, held it at 3200 K for 4.5 ps, cooled it to 1400 K in 9 ps and then to 100 K, and relaxed it. r²SCAN at 500 eV (PAW, Γ point, dipole correction) then relaxed it for up to 12 steps, towards 0.12 eV/Å. Atoms tagged 0 stayed where the potentials put them, and those tagged 2 moved as one body. The undoped stacks' and crystalline oxides' values were calculated beforehand in the DFT code, with the same PAW files. A threshold shift is the vacuum step of a blank, which is the same stack with a layer of HfO₂, less this stack's.", "check_against_measurements": "This method missed its check: for six elements, differences between mean shifts were 0.32 V off, where 0.25 was allowed and predicting no change gives 0.44. That supports a large change's direction, and not its size. The other quantities are unchecked. Measured with Al alone, in other stacks: +40 mV for each 10¹⁴/cm² (Suarez-Segovia et al., IEEE Electron Device Letters), and +0.12 V for 0.56 nm of its oxide (Zheng et al., IEEE Transactions on Electron Devices, 2022). No measured shift was compared for V.", "limits": "There is no silicon channel, gate metal or fixed charge, and the layer was put at the interface by hand. The potentials have no explicit long-range electrostatics. PET-MAD's energies favour large dipoles more than r²SCAN's do, so it probably exaggerates differences between layers. The slab's free faces can set its gap. The melt's height is fixed by an assumed volume for each oxide, which the added thickness mostly repeats.", "note": "This is one small glass. Its step scatters from glass to glass by 0.6 to 1.2 V, depending on the layer, so only the mean of many is a prediction. A state's shares are as the DFT code divides it among the atoms, and another division would give other shares.", "zero_of_the_shifts": "The blank only adds HfO₂ to HfO₂, which should shift nothing, yet its vacuum step lies 0.26 ± 0.05 V from that of the stack with no layer, for an unknown cause. So the zero of these shifts is unsure by about that much, and those from the blank were mostly more negative than the measured ones.", "threshold_shift_of_all_cells_V": {"mean": 0.284, "standard_error": 0.077, "cells": 127, "mean_from_the_stack_with_no_layer": 0.555}, "r2SCAN": {"vacuum_step_hafnia_less_silica_eV": -1.508, "slab_gap_eV": 2.247, "highest_filled_state_shares": {"O": 0.95, "Si": 0.01, "Hf": 0.03, "Al": 0.01, "V": 0.0}, "lowest_empty_state_shares": {"O": 0.25, "Si": 0.02, "Hf": 0.0, "Al": 0.0, "V": 0.72}, "threshold_shift_V": -0.321, "largest_force_left_eV_per_angstrom": 0.06, "dopants": {"Al": {"effective_coordination_number": 4.19, "oxygen_bond_angstrom": 1.798, "share_of_its_oxygens_on_Si": 0.29, "share_of_its_oxygens_on_Hf": 0.67}, "V": {"effective_coordination_number": 3.89, "oxygen_bond_angstrom": 1.716, "share_of_its_oxygens_on_Si": 0.62, "share_of_its_oxygens_on_Hf": 0.12}}, "Si_O_Si_bridges": 40, "oxygens_on_one_Si": 16, "O_O_bonds": 0}, "structure_from_the_learned_potentials": {"cell_angstrom": [10.5, 10.5, 29.0], "elements": "O O Si O O Si O O O O Si Si O Si O O Si Si Si O Si O O O Si Si O O O O Si Si O O O O Si O O O O O Si O Si Si O Si O O O O Si O O O O O O O O Si O Si Si Si O O Si O O O O O Hf O O O O O O Hf Hf Hf Hf O Hf Hf O O O O O O O Hf O Hf O O O O O O Hf O Hf Hf O O Hf O Hf O O O O O Hf Hf Hf O O Hf O O O Hf O O O Hf Hf O O Hf O O O O Hf Hf O O O O O Al V O V Al O O Al O O O O O O Al Al O O Al", "tags": "1001110011011110011100101001010001101000000101000011000101100111111101012112212121111221111122222121122112221122212211111111222211122122121122221111111111111111111111", "positions_angstrom": [[2.34, 3.606, 12.09], [4.109, 6.675, 7.523], [1.584, 4.051, 8.046], [8.834, 7.85, 14.896], [6.798, 4.581, 11.231], [2.786, 3.522, 10.556], [2.352, 7.379, 5.77], [8.678, 5.124, 7.663], [5.637, 0.237, 12.979], [8.701, 3.444, 9.761], [1.629, 8.667, 6.49], [8.876, 7.05, 16.287], [6.673, 8.363, 13.525], [1.761, 8.7, 9.715], [8.954, 8.356, 12.207], [1.655, 8.47, 8.117], [7.398, 9.168, 8.579], [2.152, 4.683, 13.299], [9.367, 9.282, 10.92], [2.637, 2.033, 9.965], [3.836, 0.393, 6.348], [2.869, 3.189, 7.578], [0.728, 9.675, 13.533], [0.127, 3.354, 7.882], [3.515, 7.136, 11.846], [7.943, 5.652, 6.299], [7.91, 9.407, 5.479], [0.203, 8.729, 10.214], [6.96, 10.434, 7.659], [2.62, 10.042, 9.928], [5.672, 6.67, 7.943], [6.789, 10.482, 6.038], [5.194, 10.15, 5.798], [2.586, 7.617, 10.597], [9.768, 0.28, 11.475], [5.534, 3.272, 6.704], [8.261, 8.679, 13.649], [0.074, 8.82, 6.002], [6.182, 8.06, 8.639], [6.534, 6.389, 6.612], [7.602, 4.289, 5.427], [2.514, 9.981, 6.096], [3.943, 3.288, 6.349], [4.845, 0.904, 10.576], [9.007, 8.393, 6.205], [2.238, 7.384, 16.773], [3.984, 0.674, 7.954], [2.973, 6.073, 6.517], [8.116, 2.613, 7.33], [3.692, 1.853, 5.594], [4.703, 2.413, 15.951], [1.807, 4.412, 9.621], [9.042, 3.619, 8.178], [3.614, 4.779, 5.695], [7.008, 1.477, 5.394], [4.335, 3.968, 10.379], [8.846, 6.849, 5.652], [2.63, 6.125, 12.719], [10.17, 6.138, 16.421], [8.65, 8.45, 7.803], [5.913, 5.393, 8.911], [3.571, 0.788, 9.556], [8.024, 9.488, 10.027], [7.935, 3.38, 11.217], [5.643, 1.504, 11.889], [5.48, 5.1, 10.461], [7.68, 5.921, 16.392], [7.101, 1.957, 11.333], [7.038, 2.917, 6.164], [4.845, 6.398, 11.229], [1.665, 5.462, 7.268], [3.487, 8.052, 17.651], [0.414, 5.979, 23.6], [1.058, 7.737, 17.929], [2.821, 4.436, 19.541], [8.054, 7.72, 21.591], [5.334, 0.725, 21.786], [2.965, 0.261, 14.885], [8.099, 2.468, 23.545], [4.05, 9.46, 19.797], [0.409, 2.479, 23.605], [5.24, 9.399, 17.961], [2.603, 7.737, 19.538], [0.131, 5.671, 18.334], [5.278, 2.399, 18.116], [0.407, 9.481, 23.606], [6.807, 4.219, 23.173], [7.692, 7.664, 19.332], [2.105, 7.985, 15.334], [0.656, 10.159, 16.391], [1.989, 2.741, 16.4], [4.941, 5.255, 16.061], [8.055, 4.217, 21.587], [8.099, 9.465, 23.551], [5.334, 4.224, 21.783], [1.556, 7.73, 23.177], [0.084, 0.727, 21.789], [2.715, 0.61, 19.511], [2.804, 7.736, 21.59], [3.79, 2.418, 19.904], [9.179, 9.499, 19.87], [8.054, 0.716, 21.593], [5.334, 7.728, 21.785], [6.336, 0.65, 17.853], [5.325, 3.683, 14.546], [0.082, 7.729, 21.79], [4.218, 2.475, 22.072], [6.805, 7.72, 23.176], [0.662, 4.644, 13.823], [6.73, 3.785, 17.527], [1.554, 0.729, 23.18], [8.104, 5.964, 23.546], [9.47, 2.474, 22.074], [9.112, 2.436, 20.009], [5.658, 2.473, 23.6], [2.85, 9.481, 23.55], [3.752, 0.731, 17.715], [1.068, 3.873, 18.603], [7.864, 4.038, 19.461], [0.012, 9.764, 18.214], [0.14, 2.49, 17.357], [8.868, 8.041, 17.635], [3.972, 6.072, 19.952], [7.863, 0.718, 19.413], [2.805, 4.227, 21.587], [2.855, 5.98, 23.541], [2.852, 2.482, 23.548], [9.472, 5.973, 22.074], [9.569, 3.196, 15.639], [9.234, 6.005, 19.812], [6.575, 2.443, 19.696], [9.468, 9.476, 22.077], [6.803, 0.72, 23.177], [6.661, 9.374, 19.513], [5.661, 5.973, 23.597], [4.222, 5.976, 22.068], [9.178, 0.866, 17.872], [0.084, 4.224, 21.789], [0.141, 1.803, 13.691], [9.199, 4.081, 17.881], [1.559, 4.227, 23.175], [4.217, 9.477, 22.075], [5.657, 9.472, 23.603], [2.805, 0.734, 21.593], [1.06, 1.136, 18.614], [1.496, 6.048, 19.797], [4.024, 8.344, 12.864], [6.109, 5.83, 17.332], [10.075, 0.335, 13.194], [5.192, 9.368, 15.489], [5.207, 9.284, 13.834], [3.185, 1.442, 16.086], [6.156, 7.65, 17.709], [5.071, 2.698, 12.821], [3.228, 4.426, 16.335], [6.775, 5.793, 19.114], [7.193, 3.805, 14.812], [3.907, 3.948, 17.95], [8.914, 3.534, 12.458], [2.251, 5.768, 16.967], [1.485, 9.452, 19.695], [9.916, 3.447, 13.882], [1.665, 9.651, 15.053], [3.213, 4.313, 14.505], [8.565, 10.272, 13.942], [8.115, 4.08, 16.291]]}, "structure_after_r2SCAN": {"cell_angstrom": [10.5, 10.5, 29.0], "elements": "O O Si O O Si O O O O Si Si O Si O O Si Si Si O Si O O O Si Si O O O O Si Si O O O O Si O O O O O Si O Si Si O Si O O O O Si O O O O O O O O Si O Si Si Si O O Si O O O O O Hf O O O O O O Hf Hf Hf Hf O Hf Hf O O O O O O O Hf O Hf O O O O O O Hf O Hf Hf O O Hf O Hf O O O O O Hf Hf Hf O O Hf O O O Hf O O O Hf Hf O O Hf O O O O Hf Hf O O O O O Al V O V Al O O Al O O O O O O Al Al O O Al", "tags": "1001110011011110011100101001010001101000000101000011000101100111111101012112212121111221111122222121122112221122212211111111222211122122121122221111111111111111111111", "positions_angstrom": [[2.313, 3.519, 12.016], [4.109, 6.675, 7.523], [1.584, 4.051, 8.046], [8.806, 7.685, 14.667], [6.789, 4.488, 11.222], [2.793, 3.479, 10.502], [2.352, 7.379, 5.77], [8.678, 5.124, 7.663], [5.662, 0.235, 12.956], [8.703, 3.419, 9.736], [1.629, 8.667, 6.49], [8.924, 6.843, 16.018], [6.636, 8.387, 13.378], [1.774, 8.662, 9.702], [8.941, 8.288, 12.086], [1.655, 8.47, 8.117], [7.398, 9.168, 8.579], [2.151, 4.625, 13.185], [9.381, 9.234, 10.841], [2.655, 1.99, 9.928], [3.836, 0.393, 6.348], [2.869, 3.189, 7.578], [0.816, 9.523, 13.275], [0.127, 3.354, 7.882], [3.536, 7.086, 11.783], [7.943, 5.652, 6.299], [7.91, 9.407, 5.479], [0.216, 8.655, 10.18], [6.96, 10.434, 7.659], [2.597, 10.015, 9.942], [5.672, 6.67, 7.943], [6.789, 10.482, 6.038], [5.194, 10.15, 5.798], [2.636, 7.564, 10.521], [9.791, 0.238, 11.383], [5.534, 3.272, 6.704], [8.235, 8.621, 13.508], [0.074, 8.82, 6.002], [6.182, 8.06, 8.639], [6.534, 6.389, 6.612], [7.602, 4.289, 5.427], [2.514, 9.981, 6.096], [3.943, 3.288, 6.349], [4.872, 0.787, 10.503], [9.007, 8.393, 6.205], [2.301, 7.178, 16.48], [3.984, 0.674, 7.954], [2.973, 6.073, 6.517], [8.116, 2.613, 7.33], [3.692, 1.853, 5.594], [4.735, 2.254, 15.665], [1.802, 4.395, 9.615], [9.042, 3.619, 8.178], [3.614, 4.779, 5.695], [7.008, 1.477, 5.394], [4.328, 3.95, 10.313], [8.846, 6.849, 5.652], [2.632, 6.063, 12.614], [10.235, 5.952, 16.108], [8.65, 8.45, 7.803], [5.913, 5.393, 8.911], [3.564, 0.731, 9.535], [8.02, 9.505, 10.009], [7.937, 3.298, 11.167], [5.651, 1.424, 11.784], [5.491, 5.053, 10.442], [7.739, 5.713, 16.138], [7.118, 1.871, 11.261], [7.038, 2.917, 6.164], [4.888, 6.346, 11.236], [1.665, 5.462, 7.268], [3.546, 7.86, 17.343], [0.476, 5.77, 23.276], [1.113, 7.533, 17.617], [2.865, 4.237, 19.236], [8.116, 7.511, 21.267], [5.396, 0.516, 21.462], [3.161, -0.004, 14.566], [8.161, 2.26, 23.222], [4.111, 9.257, 19.496], [0.471, 2.27, 23.281], [5.312, 9.204, 17.666], [2.665, 7.523, 19.229], [0.18, 5.483, 18.032], [5.338, 2.18, 17.84], [0.469, 9.273, 23.282], [6.868, 4.011, 22.849], [7.756, 7.468, 19.049], [2.19, 7.743, 15.024], [0.845, 9.94, 16.107], [2.017, 2.467, 16.111], [5.001, 5.102, 15.84], [8.116, 4.009, 21.264], [8.16, 9.256, 23.228], [5.395, 4.016, 21.459], [1.618, 7.521, 22.853], [0.146, 0.518, 21.465], [2.782, 0.396, 19.202], [2.866, 7.527, 21.266], [3.855, 2.202, 19.596], [9.255, 9.293, 19.554], [8.116, 0.508, 21.269], [5.395, 7.519, 21.461], [6.412, 0.464, 17.562], [5.369, 3.587, 14.327], [0.144, 7.521, 21.466], [4.28, 2.267, 21.748], [6.867, 7.512, 22.852], [0.668, 4.578, 13.723], [6.789, 3.566, 17.255], [1.616, 0.521, 22.856], [8.165, 5.755, 23.222], [9.531, 2.265, 21.751], [9.2, 2.233, 19.66], [5.719, 2.264, 23.276], [2.912, 9.272, 23.227], [3.815, 0.522, 17.406], [1.124, 3.68, 18.303], [7.915, 3.826, 19.164], [0.102, 9.548, 17.907], [0.192, 2.275, 17.114], [8.94, 7.825, 17.361], [4.03, 5.863, 19.62], [7.932, 0.505, 19.087], [2.867, 4.019, 21.263], [2.917, 5.771, 23.217], [2.914, 2.274, 23.225], [9.533, 5.765, 21.75], [9.592, 2.953, 15.413], [9.296, 5.817, 19.519], [6.638, 2.233, 19.416], [9.529, 9.268, 21.754], [6.865, 0.511, 22.854], [6.74, 9.189, 19.22], [5.723, 5.765, 23.273], [4.284, 5.768, 21.745], [9.249, 0.63, 17.539], [0.145, 4.016, 21.465], [0.311, 1.678, 13.517], [9.251, 3.913, 17.597], [1.621, 4.018, 22.851], [4.279, 9.268, 21.752], [5.718, 9.264, 23.28], [2.866, 0.525, 21.27], [1.112, 0.923, 18.348], [1.545, 5.852, 19.496], [4.023, 8.316, 12.779], [6.175, 5.655, 17.085], [10.169, 0.225, 13.074], [5.279, 9.263, 15.424], [5.16, 9.286, 13.76], [3.254, 1.224, 15.78], [6.23, 7.452, 17.445], [5.001, 2.635, 12.613], [3.3, 4.25, 16.105], [6.831, 5.584, 18.843], [7.233, 3.623, 14.557], [3.959, 3.725, 17.67], [8.977, 3.412, 12.352], [2.303, 5.568, 16.732], [1.555, 9.236, 19.381], [10.015, 3.297, 13.716], [1.812, 9.419, 14.746], [3.243, 4.209, 14.324], [8.66, 10.179, 13.853], [8.158, 3.875, 16.031]]}, "run_times": ["melt and quench of 2 cells with the learned potential PET-MAD, 64 runs (166 atoms): 2,394 to 5,449 s each on 4 vCPUs (AMD EPYC, Intel Xeon).", "r²SCAN relaxation, 128 runs (166 atoms): 111 to 646 s each on 16 vCPUs (AMD EPYC, Intel Xeon).", "HSE06 single point, 4 runs (166 atoms): 408 to 1,117 s each on 16 vCPUs (AMD EPYC, Intel Xeon)."]}